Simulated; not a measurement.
{"formula": "ScRhIn4Ga", "space_group": "P4/mmm", "property": "relaxed structure and formation energy", "method": {"name": "r²SCAN", "program": "dft", "known_error": "On alloys and other crystals with few anions or none in our tests, it missed measured formation enthalpies by 0.05 eV per atom and volumes by 1.5% on average. Its competing phases and elements may have used any of our builds. Put on one zero, their energies agreed within 0.13 meV per atom in nine of ten, but about one magnetic run in fifty ended in another state."}, "notes": ["A learned potential took the relaxation's first steps, and DFT finished it. No distortion of lower symmetry was looked for, except any that an order of spins or orbitals brings, so the crystal may be unstable against one.", "The hull is built from a list of measured and predicted phases of these elements, in the same method. Most of those were relaxed by a learned potential and then loosely by DFT, which in a few left the potential's cell as it was.", "In our tests the cohesive energies of 22 transition metals missed by 0.4 eV per atom on average, and a compound carries its elements' errors in proportion.", "The states at the Fermi level are averaged over about 0.1 eV.", "The formation energy is relative to hcp Sc (ferromagnetic in r²SCAN, unlike the real metal; the moments lower that metal by about 40 meV per Sc atom), fcc Rh, tetragonal In and α-Ga.", "Our list of phases has no other structure of this formula, so none was compared."], "structure": {"cell": {"a": 4.506, "c": 7.186}, "sites": [["Sc", "1a", 0, 0, 0], ["Rh", "1b", 0, 0, 0.5], ["In", "4i", 0, 0.5, 0.2895], ["Ga", "1c", 0.5, 0.5, 0]], "relaxed_in": "r²SCAN", "before_relaxation": {"source": "a calculated one from the Open Quantum Materials Database", "space_group": "P4/mmm", "cell": {"a": 4.55, "c": 7.25}, "sites": [["Sc", "1a", 0, 0, 0], ["Rh", "1b", 0, 0, 0.5], ["In", "4i", 0, 0.5, 0.2888], ["Ga", "1c", 0.5, 0.5, 0]]}}, "values": {"formation_energy_eV_per_atom": -0.446, "energy_above_hull_meV_per_atom": 41, "cohesive_energy_eV_per_atom": 3.58, "band_gap_eV": 0.0, "states_at_fermi_level_per_eV_per_atom": 0.33, "unenhanced_sommerfeld_coefficient_mJ_per_K2_per_mol_of_atoms": 0.78, "density_g_per_cm3": 7.7, "volume_Å3_per_atom": 20.85, "magnetic_order": "none", "dimensions_of_bonding": 3, "is_polar": false, "nearest_neighbours_Å": {"Rh–In": 2.71, "In–Ga": 3.07, "Sc–In": 3.07}, "neighbours": {"Sc": "8 In at 3.07 Å and 4 Ga at 3.19 Å", "Rh": "8 In at 2.71 Å [cube]", "In": "2 Rh at 2.71 Å (112° apart), 5 In (1 at 3.03 and 4 at 3.19 Å), 2 Sc at 3.07 Å and 2 Ga at 3.07 Å", "Ga": "8 In at 3.07 Å and 4 Sc at 3.19 Å [cuboctahedron]"}, "shortest_distances_of_other_pairs_Å": {"Sc–Rh": 3.59}, "lowest_mixture_of_other_formulas": [{"formula": "ScRhIn5", "space_group": "P4/mmm", "share_of_atoms": 0.667, "formation_energy_eV_per_atom": -0.459, "structure_is_by_analogy": true}, {"formula": "Sc2Rh3Ga9", "space_group": "C2/c", "share_of_atoms": 0.222, "formation_energy_eV_per_atom": -0.7, "structure_is_from": "Alexandria"}, {"formula": "Sc2In9", "space_group": "P-3m1", "share_of_atoms": 0.087, "formation_energy_eV_per_atom": -0.297, "structure_is_from": "our own calculations"}, {"formula": "In", "share_of_atoms": 0.024}], "energy_above_that_mixture_meV_per_atom": 41}, "notes_on_the_results": {"notes": ["No lower state came from starting with parallel or opposed spins."]}, "run_times": {"relaxation_and_ground_state": ["The learned potential PET-MAD, first guess at the structure, which DFT may not use (7 atoms): 9 s on 4 vCPUs (AMD EPYC).", "r²SCAN single point, 10 runs: from 7 s (7 atoms, 256 k-points, light settings) to 21 s (14 atoms, 108 k-points, spin-polarised, light settings) on 4 vCPUs (AMD EPYC), summing to 2.2 min.", "r²SCAN relaxation (7 atoms, 294 k-points, 5 steps): 18 s on 4 vCPUs (AMD EPYC).", "r²SCAN single point with band energies (7 atoms, 294 k-points, bands at 160 k-points): 15 s on 4 vCPUs (AMD EPYC).", "Together these used 12 vCPU-minutes."]}}